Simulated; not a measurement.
{"formula": "Hf5Sn3", "space_group": "P6_3/mcm", "property": "relaxed structure and ground state", "method": {"name": "PBE+D3", "program": "dft", "in_general": "The crystal is relaxed with density functional theory in a plane-wave PAW code, using PBE+D3, with spin. That is PBE, a GGA functional, with the D3(BJ) correction for dispersion forces. DFT starts from a learned potential's guess (PET-MAD or PET-OMat) where that lies near the starting structure, and from the starting structure too where the guess goes far. A few collinear magnetic orders are tried wherever a moment survives, and the relaxation keeps the starting symmetry unless such an order lowers it. All this is at 0 K, for perfectly ordered crystals, without zero-point energy, spin–orbit coupling or a Hubbard U."}, "structure": {"cell": {"a": 8.368, "c": 5.667}, "sites": [["Hf", "4d", "1/3", "2/3", 0], ["Hf", "6g", 0.2426, 0, 0.25], ["Sn", "6g", 0.6063, 0, 0.25]], "relaxed_in": "PBE+D3", "starting_structure": "a measured one from the Crystallography Open Database", "before_relaxation": {"space_group": "P6_3/mcm", "cell": {"a": 8.376, "c": 5.737}, "sites": [["Hf", "4d", "1/3", "2/3", 0], ["Hf", "6g", 0.24, 0, 0.25], ["Sn", "6g", 0.615, 0, 0.25]]}}, "values": {"volume_Å3_per_atom": 21.48, "density_g_per_cm3": 12.07, "formation_energy_eV_per_atom": -0.432, "band_gap_eV": 0.0, "magnetic_order": "none"}, "measured": ["Measured at an unlisted temperature: a = 8.376 Å and c = 5.737 Å (Monatshefte für Chemie 91, 1174, 1960; COD 1523285). The relaxed volume is 1.4% smaller. In the measured cell, the relaxed fractional coordinates put every atom within 0.08 Å of its measured place."], "notes_on_the_results": {"notes": ["Relaxed Hf₅Sn₃: space group P6_3/mcm, 16 atoms in the primitive cell, 21.48 Å³ per atom, 12.07 g/cm³", "Neighbours: Hf1 has 8 Hf (2 at 2.83 and 6 at 3.53 Å) and 6 Sn at 2.94 Å. Hf2 has 5 Sn (2 at 2.88, 1 at 3.04 and 2 at 3.10 Å) and 10 Hf (4 at 3.49, 2 at 3.52 and 4 at 3.53 Å). Sn has 9 Hf at 2.88 to 3.10 Å and 2 Sn at 3.35 Å.", "Formation energy: −0.432 eV per atom, from hcp Hf (space group P6_3/mmc) and white Sn (space group I4_1/amd; PBE+D3 puts this form 49 meV per atom lower than grey Sn).", "Magnetism: no moments. No lower state came from starting with parallel spins.", "Band gap (PBE+D3): none, so it is a metal. The density of states at the Fermi level, averaged over about 0.1 eV, is 0.50 per eV per atom."]}, "run_times": {"this_calculation": ["PBE+D3 single point, 5 runs (16 atoms): from 14 s (36 k-points, spin-polarised) to 42 s (324 k-points) on 4 vCPUs, summing to 2.4 min.", "PBE+D3 relaxation (16 atoms, 175 k-points, 5 steps): 9 s on 16 vCPUs (AMD EPYC).", "PBE+D3 single point with band energies (16 atoms, 175 k-points, bands at 78 k-points): 19 s on 16 vCPUs (Intel Xeon).", "s-dftd3, D3 dispersion energies at several volumes (16 atoms): 1 s on 4 vCPUs (AMD EPYC).", "Together these used 17 vCPU-minutes."]}}